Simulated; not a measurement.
{"material": "amorphous SiO₂/largely crystalline HfO₂ with an oxide layer of 75% Zr and 25% Nd", "family": "dipole layers between amorphous silica and largely crystalline hafnia", "design": {"dopant": "Zr", "codopant": "Nd", "share": 25}, "added_cations_1e14_per_cm2": {"Nd": 1.81, "Zr": 5.44}, "method": "Learned potentials made this structure. NEP89 quenched the two films, and PET-MAD relaxed them, and then, with every mass set to 25 u, melted the middle of the stack at 5000 K, held it at 3200 K for 4.5 ps, cooled it to 1400 K in 9 ps and then to 100 K, and relaxed it. r²SCAN in our DFT code at 500 eV (PAW, Γ point, dipole correction) then relaxed it for up to 12 steps, towards 0.12 eV/Å. Atoms tagged 0 stayed where the potentials put them, and those tagged 2 moved as one body. The undoped stacks' and crystalline oxides' values were calculated beforehand in our DFT code, with the same PAW files. A threshold shift is the vacuum step of a blank, which is the same stack with a layer of HfO₂, less this stack's. The learned potential is poor for open 4f shells, so it melted La in place of Nd, and only the DFT relaxation tells the two apart. There Nd is trivalent, with its 4f electrons held in the core, so their levels are left out of the gap.", "check_against_measurements": "This method missed its check: for six elements, differences between mean shifts were 0.32 V off, where 0.25 was allowed and predicting no change gives 0.44. That supports a large change's direction, and not its size. The other quantities are unchecked. No measured shift was compared for Nd. No measured shift was compared for Zr.", "limits": "There is no silicon channel, gate metal or fixed charge, and the layer was put at the interface by hand. The potentials have no explicit long-range electrostatics. PET-MAD's energies favour large dipoles more than r²SCAN's do, so it probably exaggerates differences between layers. The slab's free faces can set its gap. The melt's height is fixed by an assumed volume for each oxide, which the added thickness mostly repeats.", "note": "This is one small glass. Its step scatters from glass to glass by 0.6 to 1.2 V, depending on the layer, so only the mean of many is a prediction. A state's shares are as our DFT code divides it among the atoms, and another division would give other shares.", "caution": "Some of these results are doubtful; see the notes after them.", "zero_of_the_shifts": "The blank only adds HfO₂ to HfO₂, which should shift nothing, yet its vacuum step lies 0.26 ± 0.05 V from that of the stack with no layer, for an unknown cause. So the zero of these shifts is unsure by about that much, and those from the blank were mostly more negative than the measured ones. This layer's mean shift is negative from the blank and positive from the stack with no layer, so the calculation doesn't show which way it moves a threshold.", "threshold_shift_of_all_cells_V": {"mean": -0.208, "standard_error": 0.073, "cells": 128, "mean_from_the_stack_with_no_layer": 0.056}, "r2SCAN": {"vacuum_step_hafnia_less_silica_eV": -3.577, "slab_gap_eV": 0.472, "highest_filled_state_shares": {"O": 0.94, "Si": 0.06, "Hf": 0.0, "Zr": 0.0, "Nd": 0.0}, "lowest_empty_state_shares": {"O": 0.39, "Si": 0.0, "Hf": 0.52, "Zr": 0.08, "Nd": 0.0}, "threshold_shift_V": 2.212, "largest_force_left_eV_per_angstrom": 0.383, "dopants": {"Nd": {"effective_coordination_number": 5.28, "oxygen_bond_angstrom": 2.386, "share_of_its_oxygens_on_Si": 0.64, "share_of_its_oxygens_on_Hf": 0.36}, "Zr": {"effective_coordination_number": 5.07, "oxygen_bond_angstrom": 2.071, "share_of_its_oxygens_on_Si": 0.48, "share_of_its_oxygens_on_Hf": 0.39}}, "Si_O_Si_bridges": 40, "oxygens_on_one_Si": 16, "O_O_bonds": 0}, "structure_from_the_learned_potentials": {"cell_angstrom": [10.5, 10.5, 29.0], "elements": "O O O O O Si Si O Si Si Si Si O O O O O O Si O O O Si O Si Si O Si Si O O O O O O Si O O O O Si O O O O Si Si Si O O O Si Si Si O O O O O O O Si O O O Si O O Si Si O O Hf O O O Hf Hf O O O O Hf O O Hf O O Hf O Hf O O O Hf O O O O O Hf Hf O O O O O O O Hf O O O O O O O Hf Hf Hf Hf O O O O O Hf O O Hf Hf O O Hf Hf O O Hf Hf O Hf Hf O O Zr O O O O O Zr O Zr O O O O Nd Nd O Zr O O Zr Zr O O", "tags": "00011101110100101100001110110011101000110001010010101100001001111000111112211211212111211122221112222112222221121112112221112222221211211211122111111111111111111111111", "positions_angstrom": [[0.65, 7.372, 8.544], [7.923, 1.244, 8.772], [8.606, 9.774, 5.759], [4.675, 2.224, 11.901], [1.866, 6.382, 10.802], [7.676, 7.17, 9.929], [7.054, 9.508, 6.202], [7.891, 6.027, 11.109], [8.249, 2.79, 9.144], [9.112, 5.805, 12.196], [3.577, 5.791, 7.134], [1.579, 8.071, 16.429], [9.646, 9.429, 8.067], [1.666, 3.479, 5.207], [6.777, 8.339, 10.7], [0.365, 2.667, 7.305], [9.271, 1.771, 13.665], [1.417, 3.949, 10.046], [6.63, 6.561, 6.937], [2.725, 1.775, 6.829], [2.504, 6.864, 6.535], [7.392, 6.573, 8.382], [0.384, 1.842, 13.505], [2.057, 7.995, 12.749], [4.924, 0.719, 11.299], [6.426, 0.661, 8.51], [5.409, 0.626, 9.776], [0.202, 3.341, 10.862], [10.016, 9.482, 6.499], [9.395, 3.806, 5.435], [7.263, 3.262, 10.328], [9.082, 7.884, 9.929], [6.027, 8.032, 13.153], [0.58, 0.2, 6.316], [6.198, 0.065, 12.122], [1.262, 1.297, 7.319], [8.175, 3.65, 7.748], [7.003, 2.709, 5.508], [9.72, 2.64, 9.834], [3.725, 4.556, 11.052], [0.353, 3.848, 6.159], [1.536, 0.612, 8.747], [5.041, 6.431, 7.226], [4.248, 9.598, 14.722], [3.737, 4.37, 6.389], [2.532, 5.106, 10.093], [5.783, 1.675, 5.818], [3.136, 2.977, 5.824], [9.803, 4.411, 11.705], [4.432, 2.27, 5.09], [9.797, 0.252, 15.888], [7.929, 3.869, 6.161], [4.16, 3.749, 12.395], [1.07, 7.541, 11.557], [6.676, 9.743, 7.775], [6.801, 7.912, 6.032], [5.627, 1.62, 7.452], [6.175, 0.134, 5.376], [3.634, 10.356, 11.724], [0.434, 5.36, 6.776], [0.163, 8.031, 6.082], [10.347, 8.568, 9.245], [0.747, 8.834, 10.605], [5.497, 4.299, 13.066], [10.22, 6.966, 12.269], [0.928, 6.899, 6.988], [2.892, 5.455, 8.566], [7.207, 5.324, 6.05], [6.848, 9.045, 12.187], [2.126, 3.926, 14.922], [0.79, 2.405, 12.067], [1.104, 2.506, 14.92], [10.209, 2.622, 18.751], [1.526, 0.177, 21.897], [10.27, 8.283, 23.907], [6.808, 6.57, 20.116], [6.842, 7.772, 18.409], [3.273, 1.594, 22.38], [10.347, 9.351, 19.913], [10.337, 1.323, 20.291], [6.774, 0.224, 23.851], [1.175, 1.263, 18.058], [10.271, 6.842, 22.383], [5.053, 8.872, 18.129], [6.826, 4.018, 19.8], [8.529, 5.217, 19.782], [5.021, 7.957, 22.093], [3.387, 6.474, 20.298], [1.548, 10.461, 19.728], [5.734, 0.99, 17.861], [5.022, 9.43, 23.482], [8.533, 5.429, 21.897], [3.272, 0.225, 23.853], [8.519, 7.955, 22.095], [3.031, 2.657, 18.082], [3.303, 1.312, 19.764], [8.556, 1.391, 18.335], [6.768, 8.283, 23.91], [5.022, 2.708, 22.09], [6.774, 5.473, 23.852], [5.022, 4.18, 23.48], [1.495, 5.152, 19.839], [0.116, 7.365, 16.491], [10.275, 5.474, 23.857], [3.272, 5.475, 23.855], [3.273, 8.285, 23.907], [8.533, 0.177, 21.897], [1.524, 5.427, 21.898], [10.274, 0.223, 23.855], [10.185, 7.816, 18.579], [1.201, 0.449, 13.717], [8.523, 2.706, 22.095], [4.86, 6.154, 18.257], [10.142, 6.6, 20.257], [1.519, 6.728, 18.615], [1.522, 7.955, 22.096], [6.54, 6.865, 16.482], [3.402, 7.672, 18.63], [3.271, 6.845, 22.382], [6.77, 6.844, 22.383], [1.523, 9.43, 23.482], [3.208, 9.28, 19.885], [10.243, 4.052, 20.184], [3.152, 3.969, 19.888], [5.027, 0.181, 21.897], [10.274, 3.033, 23.904], [8.523, 9.429, 23.482], [6.771, 3.034, 23.906], [1.525, 2.706, 22.093], [1.525, 4.179, 23.482], [8.438, 10.44, 19.769], [3.275, 3.033, 23.906], [8.632, 6.475, 18.168], [4.934, 4.935, 19.87], [6.772, 1.596, 22.381], [6.759, 3.859, 16.47], [6.736, 9.28, 19.971], [8.526, 4.179, 23.481], [5.122, 10.464, 19.649], [6.719, 1.317, 20.211], [6.932, 2.733, 18.216], [10.274, 1.592, 22.38], [5.024, 5.43, 21.896], [1.317, 3.799, 18.165], [2.733, 9.675, 13.32], [4.9, 3.514, 18.201], [2.931, 3.748, 13.501], [8.798, 3.905, 18.054], [8.48, 8.989, 18.24], [3.235, 3.861, 16.165], [5.285, 0.471, 15.938], [1.669, 9.148, 15.239], [5.158, 5.033, 16.452], [4.611, 6.075, 14.901], [6.731, 9.524, 15.719], [1.419, 9.177, 17.745], [6.608, 1.445, 14.828], [9.331, 5.405, 15.871], [7.321, 3.225, 12.535], [8.201, 9.415, 13.06], [1.235, 0.459, 16.073], [0.972, 5.018, 15.096], [3.026, 7.416, 16.611], [8.201, 0.135, 14.658], [5.447, 7.831, 14.992], [8.502, 5.403, 13.65], [3.289, 1.149, 16.541]]}, "structure_after_r2SCAN": {"cell_angstrom": [10.5, 10.5, 29.0], "elements": "O O O O O Si Si O Si Si Si Si O O O O O O Si O O O Si O Si Si O Si Si O O O O O O Si O O O O Si O O O O Si Si Si O O O Si Si Si O O O O O O O Si O O O Si O O Si Si O O Hf O O O Hf Hf O O O O Hf O O Hf O O Hf O Hf O O O Hf O O O O O Hf Hf O O O O O O O Hf O O O O O O O Hf Hf Hf Hf O O O O O Hf O O Hf Hf O O Hf Hf O O Hf Hf O Hf Hf O O Zr O O O O O Zr O Zr O O O O Nd Nd O Zr O O Zr Zr O O", "tags": "00011101110100101100001110110011101000110001010010101100001001111000111112211211212111211122221112222112222221121112112221112222221211211211122111111111111111111111111", "positions_angstrom": [[0.65, 7.372, 8.544], [7.923, 1.244, 8.772], [8.606, 9.774, 5.759], [4.548, 2.193, 11.791], [1.602, 6.037, 10.689], [7.691, 7.28, 9.822], [7.054, 9.508, 6.202], [7.779, 6.123, 10.974], [8.238, 2.785, 9.11], [9.022, 5.635, 11.886], [3.577, 5.791, 7.134], [1.117, 7.864, 15.707], [9.646, 9.429, 8.067], [1.666, 3.479, 5.207], [6.672, 8.424, 10.432], [0.365, 2.667, 7.305], [8.838, 1.644, 13.311], [1.678, 3.608, 9.939], [6.63, 6.561, 6.937], [2.725, 1.775, 6.829], [2.504, 6.864, 6.535], [7.392, 6.573, 8.382], [-0.055, 1.739, 13.174], [2.165, 7.607, 12.578], [4.74, 0.683, 11.161], [6.426, 0.661, 8.51], [5.404, 0.637, 9.739], [0.242, 3.291, 10.554], [10.016, 9.482, 6.499], [9.395, 3.806, 5.435], [7.304, 3.247, 10.348], [9.116, 7.979, 9.967], [5.678, 7.89, 12.764], [0.58, 0.2, 6.316], [5.913, -0.03, 12.092], [1.262, 1.297, 7.319], [8.175, 3.65, 7.748], [7.003, 2.709, 5.508], [9.748, 2.576, 9.592], [3.798, 4.61, 11.073], [0.353, 3.848, 6.159], [1.536, 0.612, 8.747], [5.041, 6.431, 7.226], [3.691, 9.618, 14.08], [3.737, 4.37, 6.389], [2.562, 4.941, 10.031], [5.783, 1.675, 5.818], [3.136, 2.977, 5.824], [9.936, 4.565, 11.138], [4.432, 2.27, 5.09], [9.464, 0.104, 15.501], [7.929, 3.869, 6.161], [3.898, 3.637, 12.36], [0.981, 7.2, 11.547], [6.676, 9.743, 7.775], [6.801, 7.912, 6.032], [5.627, 1.62, 7.452], [6.175, 0.134, 5.376], [3.385, 10.386, 11.328], [0.434, 5.36, 6.776], [0.163, 8.031, 6.082], [10.417, 8.627, 9.247], [0.822, 8.677, 10.749], [5.051, 3.906, 13.482], [10.09, 6.807, 12.309], [0.928, 6.899, 6.988], [2.892, 5.455, 8.566], [7.207, 5.324, 6.05], [6.589, 8.949, 11.962], [1.642, 3.78, 14.511], [0.496, 2.38, 11.863], [0.663, 2.353, 14.592], [9.85, 2.408, 18.064], [1.133, -0.055, 21.165], [9.878, 8.05, 23.175], [6.371, 6.332, 19.388], [6.407, 7.565, 17.647], [2.88, 1.361, 21.648], [9.944, 9.149, 19.211], [9.909, 1.102, 19.585], [6.382, -0.009, 23.12], [0.867, 1.08, 17.472], [9.878, 6.61, 21.652], [4.631, 8.7, 17.383], [6.494, 3.789, 19.033], [8.164, 4.998, 19.065], [4.629, 7.724, 21.361], [2.99, 6.277, 19.574], [1.161, 10.24, 19.042], [5.303, 0.842, 17.239], [4.63, 9.198, 22.75], [8.141, 5.196, 21.166], [2.88, -0.008, 23.121], [8.127, 7.722, 21.364], [2.695, 2.498, 17.474], [2.929, 1.12, 19.194], [8.141, 1.234, 17.646], [6.376, 8.05, 23.178], [4.629, 2.476, 21.358], [6.381, 5.24, 23.12], [4.63, 3.947, 22.749], [1.132, 4.96, 19.105], [-0.352, 7.188, 15.84], [9.883, 5.241, 23.125], [2.88, 5.242, 23.123], [2.881, 8.052, 23.176], [8.141, -0.056, 21.166], [1.132, 5.194, 21.166], [9.882, -0.01, 23.123], [9.768, 7.644, 17.882], [0.722, 0.331, 13.284], [8.13, 2.473, 21.363], [4.458, 5.992, 17.498], [9.761, 6.386, 19.529], [1.124, 6.537, 17.881], [1.129, 7.723, 21.365], [6.06, 6.698, 15.716], [3.015, 7.466, 17.892], [2.878, 6.612, 21.65], [6.377, 6.611, 21.652], [1.13, 9.197, 22.751], [2.812, 9.073, 19.151], [9.866, 3.835, 19.501], [2.836, 3.803, 19.169], [4.635, -0.052, 21.165], [9.882, 2.8, 23.172], [8.13, 9.196, 22.75], [6.378, 2.802, 23.174], [1.133, 2.473, 21.361], [1.132, 3.946, 22.75], [8.012, 10.247, 19.04], [2.882, 2.801, 23.175], [8.189, 6.302, 17.482], [4.624, 4.782, 19.086], [6.379, 1.363, 21.65], [6.601, 3.853, 15.768], [6.323, 9.043, 19.228], [8.133, 3.946, 22.75], [4.723, 10.265, 18.945], [6.342, 1.056, 19.547], [6.576, 2.598, 17.379], [9.881, 1.36, 21.649], [4.631, 5.197, 21.164], [0.955, 3.599, 17.523], [2.171, 9.547, 12.594], [4.598, 3.36, 17.421], [2.466, 3.576, 13.111], [8.519, 3.744, 17.338], [8.063, 8.803, 17.511], [2.822, 3.745, 15.659], [4.838, 0.361, 15.298], [1.118, 8.936, 14.531], [4.812, 4.791, 15.5], [3.996, 5.997, 14.228], [6.211, 9.383, 15.176], [0.994, 8.99, 17.036], [6.368, 1.39, 14.542], [8.862, 5.22, 15.376], [6.989, 2.99, 12.497], [7.965, 9.209, 12.816], [0.928, 0.227, 15.5], [0.517, 4.878, 14.648], [2.62, 7.338, 15.882], [7.85, -0.064, 14.366], [4.738, 7.756, 14.455], [8.305, 4.925, 13.18], [2.904, 1.015, 15.955]]}, "notes_on_the_results": {"known_limit": "Where our DFT code holds a lanthanide's 4f shell in the core, it uses pslibrary's PAW files with an added f projector. That projector was set by agreement with VASP, so a repeat in VASP isn't wholly independent. "}, "run_times": ["melt and quench of 2 cells with the learned potential PET-MAD, 64 runs (167 atoms): 2,151 to 5,577 s each on 4 vCPUs (AMD EPYC, Intel Xeon).", "r²SCAN relaxation in our DFT code, 128 runs (167 atoms): 138 to 775 s each on 16 vCPUs (AMD EPYC, Intel Xeon).", "HSE06 single point in our DFT code, 4 runs (167 atoms): 468 to 963 s each on 16 vCPUs (AMD EPYC, Intel Xeon)."]}